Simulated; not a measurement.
{"formula": "Sr2ZnHfS5", "space_group": "Cmc2_1", "property": "surface energy and band edges", "of": {"face": "(1 3 0)", "termination": "S, with S at 0.48 Å beneath it as cut"}, "method": {"name": "r²SCAN on a slab", "program": "dft"}, "notes": ["The cut isn't flat, but goes round some atoms.", "The slab is bare and stoichiometric. A learned potential (PET-OMat) chose its cut and starting positions, from which r²SCAN relaxed it.", "The values leave out spin–orbit coupling.", "The remaining notes are on the crystal's structure and ground state.", "The gap in r²SCAN is typically 20 to 30% too narrow, by our tests."], "caution": "Some of these results are doubtful; see the notes after them.", "structure": {"cell": {"a": 3.875, "b": 17.241, "c": 12.283}, "sites": [["Sr", "4a", 0, 0.1078, 0], ["Sr", "4a", 0, 0.1255, 0.3705], ["Zn", "4a", 0, 0.4447, 0.237], ["Hf", "4a", 0, 0.2109, 0.6643], ["S", "4a", 0, 0.0612, 0.6338], ["S", "4a", 0, 0.2845, 0.0247], ["S", "4a", 0, 0.3037, 0.3048], ["S", "4a", 0, 0.3539, 0.6794], ["S", "4a", 0, 0.4999, 0.4023]], "relaxed_in": "r²SCAN", "starting_structure": "a calculated one from the Alexandria database", "slab": {"atoms": 72, "thickness_A": 12.9, "surface_cell": {"a": 10.4, "b": 12.28, "gamma": 90.0}}}, "values": {"surface_energy_J_per_m2": null, "ionisation_energy_eV": null, "electron_affinity_eV": null}, "ground_state": {"method": "r²SCAN", "program": "dft", "energy_above_hull_meV_per_atom": 24, "magnetic_order": "none"}, "notes_on_the_results": {"notes": ["More than 3.5 Å below the face, neighbouring atoms move 0.8 Å against each other as the slab relaxes, so it may no longer be a piece of this crystal. So its figures are unreliable, and none is given as a value.", "The cut breaks 11.0 Sr–S (2.93 to 3.44 Å), 3.1 Hf–S (2.59 to 2.61 Å) and 3.1 Zn–S (2.32 to 2.57 Å) bonds per nm², for the two new faces together."], "on_the_method": {"known_error": "None applies, since it gives no value."}}, "run_times": {"this_property": ["The learned potential PET-OMat, first guess at the structure, which DFT may not use (18 atoms): 10 s on 4 vCPUs (AMD EPYC).", "The learned potential PET-OMat, screening and relaxations of candidate slabs, 4 runs (at most 128 atoms): from 66 s (1 face) to 6.3 min (14 faces) on 16 vCPUs, summing to 9.7 min.", "r²SCAN relaxation in a fixed cell, 11 runs (cell with vacuum): from 37 s (36 atoms, 10 k-points, 6 steps) to 2.7 min (162 atoms, 2 k-points, 7 steps) on 16 vCPUs, summing to 16 min.", "r²SCAN single point, 14 runs: from 11 s (18 atoms, 52 k-points) to 2.2 min (108 atoms, 4 k-points, cell with vacuum) on 16 vCPUs, summing to 15 min.", "r²SCAN single point, 5 runs: from 25 s (18 atoms, 32 k-points) to 76 s (36 atoms, 12 k-points, cell with vacuum) on 4 vCPUs (AMD EPYC), summing to 4.1 min.", "r²SCAN single point with band energies, 5 runs (cell with vacuum): from 61 s (54 atoms, 12 k-points, bands at 21 k-points) to 11 min (162 atoms, 4 k-points, bands at 12 k-points) on 16 vCPUs, summing to 28 min.", "r²SCAN single point with band energies, 2 runs (18 atoms, bands at 1 k-point): 18 s (20 k-points) and 32 s (81 k-points) on 4 vCPUs (AMD EPYC).", "HSE06 single point with band energies (18 atoms, 81 k-points, bands at 1 k-point): 38 s on 32 vCPUs (AMD EPYC).", "HSE06 single point, 4 runs (cell with vacuum): from 2.2 min (36 atoms, 10 k-points) to 2.4 min (108 atoms, 1 k-point) on 16 vCPUs (AMD EPYC), summing to 9.4 min.", "Together these used 22 vCPU-hours.", "These runs were for 6 cuts of its faces together."]}}